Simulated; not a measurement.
{"formula": "Li4CoMnO6", "space_group": "C2", "property": "band gap", "method": {"name": "HSE06, without phonons or spin–orbit coupling", "program": "dft", "known_error": "In our tests on 44 magnetic insulators of 3d metals, HSE06 missed the measured gap, mostly an edge of absorption, by 0.7 eV on average, and was usually too wide."}, "notes": ["Whether the gap is direct is judged in the zone of the magnetic cell, which is twice as large as the crystal's primitive cell and folds its bands.", "Excitations within a partly filled d shell can absorb light far below this gap.", "The remaining notes are on the crystal's structure and ground state.", "r²SCAN+U can choose the wrong magnetic order, or give one to a crystal that really has none."], "caution": "The crystal's structure or ground state is in some doubt; see the notes after the results.", "structure": {"cell": {"a": 4.9, "b": 8.432, "c": 4.99, "beta": 109.57}, "sites": [["Li", "2a", 0, 0, 0], ["Li", "2a", 0, 0.3225, 0], ["Li", "2a", 0, 0.6746, 0], ["Li", "2b", 0, 0.1658, 0.5], ["Co", "2b", 0, 0.8328, 0.5], ["Mn", "2b", 0, 0.496, 0.5], ["O", "4c", 0.2179, 0.6654, 0.7259], ["O", "4c", 0.2501, 0.4827, 0.2787], ["O", "4c", 0.2527, 0.3423, 0.7259]], "relaxed_in": "r²SCAN+U (U = 2.3 eV on Co and 1.7 eV on Mn)", "starting_structure": "a calculated one from the Open Quantum Materials Database"}, "values": {"band_gap_eV": 2.98, "gap_type": "indirect, but nearly direct", "least_direct_gap_eV": 2.99, "sizes_of_the_largest_moments_within_atomic_spheres_μB": {"Mn": 2.6, "Co": 0.97}}, "ground_state": {"method": "r²SCAN+U", "program": "dft", "energy_above_hull_meV_per_atom": 4, "band_gap_eV": 1.79, "magnetic_order": "antiferromagnetic", "kind_of_order_is_decided_in_this_method": false}, "notes_on_the_results": {"notes": ["The remaining notes are on the crystal's structure and ground state.", "The magnetic order is undecided, since the lowest states are too close to rank with confidence."]}, "run_times": {"this_property": ["HSE06 single point with band energies (24 atoms, 40 k-points, bands at 7 k-points, spin-polarised): 86 s on 16 vCPUs (Intel Xeon)."]}}